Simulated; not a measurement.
{"formula": "VB", "space_group": "Cmcm", "property": "dilute substitutional solute", "of": {"solute": "Cu"}, "method": {"name": "r²SCAN supercell, relaxed in a fixed cell and corrected for its strain", "program": "dft", "known_error": "In pure non-magnetic metals, plain r²SCAN missed 22 measured heats of solution by 0.13 eV on average and up to 0.5, 32 changes of volume by 0.6 Å³ and up to 3.8, with transition metals' the worst, and 18 bindings with a vacancy by 0.07 eV and up to 0.2, and all three heats at saturation were 0.3 to 0.7 eV too high; no compound was checked."}, "notes": ["One atom of Cu took the place of one of V or B in a supercell of 96 atoms that repeats every 10.0 Å, and the atoms were relaxed in the fixed cell. Each of two unlike sites was calculated.", "No site between the atoms was calculated. Each relaxation kept its starting symmetry, so a lower form with less would have been missed. Zero-point motion and the entropy of vibrations are left out."], "structure": {"cell": {"a": 3.031, "b": 8.004, "c": 2.957}, "sites": [["V", "4c", 0, 0.1476, 0.25], ["B", "4c", 0, 0.4373, 0.25]], "relaxed_in": "r²SCAN", "starting_structure": "a measured one from the Crystallography Open Database"}, "values": {"replaces": "V", "heat_of_solution_from_its_element_eV": 2.12, "chemical_potential_of_the_replaced_atom_for_that_heat_from_its_element_eV": -1.21, "heat_of_solution_at_saturation_eV": 2.12, "change_of_volume_Å3_per_solute_atom": 0.3}, "ground_state": {"method": "r²SCAN", "program": "dft", "energy_above_hull_meV_per_atom": 0, "magnetic_order": "none"}, "notes_on_the_results": {"notes": ["Its heat of solution on V is 2.12 eV, counted from fcc Cu (space group Fm-3m). That is for the growth of the host that favours the solute most, with a chemical potential, counted from the element at 0 K, of −1.21 eV for V, in equilibrium with solid V₅B₆ from the Materials Project. It would be 2.50 eV on B, in the growth that favours each. So those differences aren't site preferences. In a growth in which the host is poorest in V, the Cu prefers the site of V to that of B by 1.29 eV. In a growth in which the host is poorest in B, the Cu prefers the site of B to that of V by 0.51 eV. None of the compounds of Cu that were calculated would form first in that growth, so the heat at saturation is the same. The higher that is, the less dissolves.", "Relaxing moves the nearest atoms: 7 B by 0.02 Å outwards on average. By the cell's stress and the host's bulk modulus, each atom of Cu would swell the crystal by 0.3 Å³, or 3% of a mean atom's volume. The Cu has next to no moment."]}, "run_times": {"this_property": ["Choice of a supercell: 3 s on 16 vCPUs (AMD EPYC).", "r²SCAN single point, 7 runs: from 20 s (4 atoms, 4,608 k-points) to 3.6 min (96 atoms, 192 k-points) on 16 vCPUs (AMD EPYC), summing to 11 min.", "r²SCAN relaxation in a fixed cell, 4 runs (96 atoms, 3×3×3 k-mesh): from 65 s (4 steps) to 93 s (5 steps) on 16 vCPUs (AMD EPYC), summing to 5.1 min.", "Together these used 4.3 vCPU-hours.", "Its runs, timed or not, include those on the perfect crystal, but not any shared ones behind its elements' energies and its competing phases."]}}